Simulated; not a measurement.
{"formula": "Sc2AlSi2", "space_group": "P4/mbm", "property": "core-level shift in X-ray photoemission", "of": {"line": "Sc 2p", "reference": "scandium, in space group 194"}, "method": {"name": "r²SCAN without spin–orbit coupling, with a core electron lifted to the Fermi level on one atom in a supercell of 40 atoms, and the valence electrons relaxed (ΔSCF). Our own script subtracts the reference crystal's result", "program": "VASP 6.6.1", "known_error": "In our tests on 43 lines of metals it missed the measured shifts by 0.3 eV on average, and Pd's and Pt's in intermetallics were about 0.6 too high."}, "notes": ["A positive shift is a higher binding energy than the reference's. The initial-state part is from the level's depth in the ground state, and the screening part is positive where the hole is screened less well than in the reference. Satellites, vibrations and surfaces are left out.", "The level's depth is from the crystal's own cell, and the screening part from two runs of the supercell with the same settings, with the hole and without. There the hole's atom is a species of its own, and the others may have softer PAW files.", "The reference was calculated at its measured structure."], "structure": {"cell": {"a": 6.585, "c": 3.998}, "sites": [["Sc", "4g", 0.1759, 0.6759, 0], ["Al", "2b", 0, 0, 0.5], ["Si", "4h", 0.374, 0.874, 0.5]], "relaxed_in": "r²SCAN", "starting_structure": "a calculated one from the Materials Project"}, "values": {"binding_energy_from_the_fermi_level_eV": 398.63, "binding_energy_shift_eV": 0.33, "initial_state_part_eV": 0.06, "screening_part_eV": 0.27, "counted_from": "the Fermi level", "reference_counted_from": "the Fermi level"}, "ground_state": {"method": "r²SCAN", "program": "our DFT code", "energy_above_hull_meV_per_atom": 0, "magnetic_order": "none"}, "run_times": {"this_property": ["VASP, r²SCAN ground state with its core levels, 2 runs: 26 s (2 atoms, 5,200 k-points) and 91 s (10 atoms, 504 k-points) on 16 vCPUs (AMD EPYC).", "VASP, r²SCAN ΔSCF core-level binding energy from a ground state and a core-hole run, 2 runs: 9.4 min (40 atoms, 32 k-points) and 11 min (36 atoms, 48 k-points) on 16 vCPUs.", "Together these used 5.9 vCPU-hours.", "Its runs, timed or not, include those on its reference."]}}